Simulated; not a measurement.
{"material": "amorphous SiO₂/largely crystalline HfO₂ with an oxide layer of 75% Zr and 25% Ge", "family": "dipole layers between amorphous silica and largely crystalline hafnia", "design": {"dopant": "Zr", "codopant": "Ge", "share": 25}, "added_cations_1e14_per_cm2": {"Ge": 1.81, "Zr": 5.44}, "method": "Learned potentials made this structure. NEP89 quenched the two films, and PET-MAD relaxed them, and then, with every mass set to 25 u, melted the middle of the stack at 5000 K, held it at 3200 K for 4.5 ps, cooled it to 1400 K in 9 ps and then to 100 K, and relaxed it. r²SCAN at 500 eV (PAW, Γ point, dipole correction) then relaxed it for up to 12 steps, towards 0.12 eV/Å. Atoms tagged 0 stayed where the potentials put them, and those tagged 2 moved as one body. The undoped stacks' and crystalline oxides' values were calculated beforehand in the DFT code, with the same PAW files. A threshold shift is the vacuum step of a blank, which is the same stack with a layer of HfO₂, less this stack's.", "check_against_measurements": "This method missed its check: for six elements, differences between mean shifts were 0.32 V off, where 0.25 was allowed and predicting no change gives 0.44. That supports a large change's direction, and not its size. The other quantities are unchecked. No measured shift was compared for Ge. No measured shift was compared for Zr.", "limits": "There is no silicon channel, gate metal or fixed charge, and the layer was put at the interface by hand. The potentials have no explicit long-range electrostatics. PET-MAD's energies favour large dipoles more than r²SCAN's do, so it probably exaggerates differences between layers. The slab's free faces can set its gap. The melt's height is fixed by an assumed volume for each oxide, which the added thickness mostly repeats.", "note": "This is one small glass. Its step scatters from glass to glass by 0.6 to 1.2 V, depending on the layer, so only the mean of many is a prediction. A state's shares are as the DFT code divides it among the atoms, and another division would give other shares.", "zero_of_the_shifts": "The blank only adds HfO₂ to HfO₂, which should shift nothing, yet its vacuum step lies 0.26 ± 0.05 V from that of the stack with no layer, for an unknown cause. So the zero of these shifts is unsure by about that much, and those from the blank were mostly more negative than the measured ones. This layer's mean shift is negative from the blank and positive from the stack with no layer, so the calculation doesn't show which way it moves a threshold.", "threshold_shift_of_all_cells_V": {"mean": -0.097, "standard_error": 0.07, "cells": 127, "mean_from_the_stack_with_no_layer": 0.168}, "r2SCAN": {"vacuum_step_hafnia_less_silica_eV": -1.586, "slab_gap_eV": 3.629, "highest_filled_state_shares": {"O": 0.95, "Si": 0.04, "Hf": 0.0, "Zr": 0.0, "Ge": 0.0}, "lowest_empty_state_shares": {"O": 0.39, "Si": 0.0, "Hf": 0.6, "Zr": 0.01, "Ge": 0.0}, "threshold_shift_V": -0.054, "largest_force_left_eV_per_angstrom": 0.089, "dopants": {"Ge": {"effective_coordination_number": 4.19, "oxygen_bond_angstrom": 1.778, "share_of_its_oxygens_on_Si": 0.44, "share_of_its_oxygens_on_Hf": 0.44}, "Zr": {"effective_coordination_number": 4.41, "oxygen_bond_angstrom": 2.028, "share_of_its_oxygens_on_Si": 0.38, "share_of_its_oxygens_on_Hf": 0.38}}, "Si_O_Si_bridges": 43, "oxygens_on_one_Si": 11, "O_O_bonds": 0}, "HSE06_on_that_structure": {"vacuum_step_hafnia_less_silica_eV": -1.694, "slab_gap_eV": 4.767}, "structure_from_the_learned_potentials": {"cell_angstrom": [10.5, 10.5, 29.0], "elements": "O O Si O Si O Si O O O O Si O Si O O Si O O O O O O Si O O O O Si O O O Si Si Si O O Si O O Si O Si O O Si Si O O Si O Si Si O Si Si O O O O O O O O O O O Si O O Si Si O O Hf Hf O O O Hf Hf O O O O Hf Hf O Hf O Hf Hf O O O O O O O Hf Hf O O O O O O O O O Hf Hf O O O Hf Hf O O Hf O Hf O O O O Hf O Hf Hf O Hf Hf O O O O O Hf O Hf O O O O Zr Ge Zr Ge Zr O O O O O O O O O Zr O O Zr O O O O Zr", "tags": "000011001110110101010000001100001000010110110011101011110100011001001010111221221112122122212111212211112111122112121222212221112221122212121221111111111111111111111111", "positions_angstrom": [[2.664, 7.051, 7.474], [5.564, 3.476, 7.946], [6.219, 0.589, 6.976], [2.446, 10.055, 8.886], [4.079, 5.071, 11.048], [6.233, 9.714, 9.985], [6.163, 3.412, 6.445], [1.375, 8.033, 5.441], [7.056, 8.706, 14.823], [6.598, 7.096, 10.057], [0.788, 10.052, 12.416], [8.824, 4.387, 7.263], [5.094, 5.239, 12.284], [7.593, 1.535, 12.391], [7.292, 1.156, 8.088], [0.445, 5.941, 11.212], [5.41, 6.345, 5.952], [3.99, 6.457, 10.067], [6.736, 7.254, 5.642], [0.422, 0.052, 10.114], [0.376, 8.959, 7.693], [8.032, 5.595, 7.943], [9.531, 3.603, 8.503], [0.558, 3.048, 8.525], [3.46, 4.846, 8.524], [6.916, 9.828, 6.241], [4.143, 5.131, 14.829], [7.0, 1.554, 10.859], [0.179, 8.973, 6.094], [4.008, 6.889, 5.258], [3.392, 2.081, 8.546], [5.607, 4.732, 5.628], [1.046, 4.444, 11.347], [7.649, 8.38, 6.433], [3.836, 6.4, 8.401], [9.908, 4.815, 6.123], [5.872, 1.86, 5.979], [9.822, 10.166, 11.322], [5.21, 6.528, 7.55], [1.165, 8.113, 10.084], [0.171, 4.691, 14.15], [7.77, 8.082, 8.043], [5.883, 8.385, 10.881], [9.252, 6.818, 9.678], [9.162, 8.438, 5.796], [3.307, 0.58, 7.923], [7.813, 6.828, 9.0], [0.243, 3.964, 12.689], [1.719, 4.986, 14.627], [0.934, 4.253, 6.017], [2.06, 5.493, 18.064], [4.21, 3.451, 8.809], [7.299, 0.432, 9.688], [4.294, 8.713, 11.124], [0.988, 9.457, 9.103], [6.216, 7.589, 13.967], [0.987, 2.714, 5.395], [4.618, 3.688, 10.35], [1.383, 4.032, 7.546], [1.86, 5.415, 5.384], [4.829, 0.07, 7.672], [0.96, 3.37, 10.093], [8.658, 10.215, 10.069], [2.594, 0.757, 6.468], [7.766, 3.491, 6.464], [7.434, 3.023, 13.049], [0.278, 0.039, 5.588], [2.464, 6.873, 5.854], [6.388, 8.048, 12.41], [0.528, 1.597, 7.777], [10.317, 7.329, 10.73], [1.073, 1.298, 6.247], [7.363, 3.845, 16.322], [2.208, 2.932, 16.86], [6.403, 6.946, 18.506], [2.68, 8.857, 23.322], [1.209, 8.86, 21.928], [10.133, 3.622, 19.969], [9.18, 8.868, 21.721], [2.682, 1.855, 23.321], [9.481, 8.841, 19.518], [10.384, 0.122, 20.116], [7.312, 5.0, 19.059], [1.534, 0.108, 23.742], [1.89, 10.413, 15.857], [2.681, 5.353, 23.319], [0.098, 3.606, 22.206], [2.333, 7.428, 15.733], [7.934, 5.358, 23.306], [3.979, 7.106, 23.692], [5.344, 7.107, 22.216], [3.707, 1.827, 19.655], [3.978, 0.106, 23.697], [2.461, 3.493, 19.594], [7.416, 2.187, 18.715], [10.458, 7.03, 20.116], [9.181, 1.857, 21.724], [8.124, 10.323, 18.988], [1.212, 5.356, 21.923], [5.342, 0.107, 22.218], [3.591, 5.419, 19.586], [2.442, 7.115, 12.952], [5.276, 0.247, 20.033], [4.93, 5.412, 18.023], [3.926, 8.861, 21.736], [5.044, 3.642, 20.025], [4.931, 1.917, 17.989], [10.092, 2.13, 17.823], [5.713, 8.875, 18.329], [6.456, 8.858, 21.922], [5.345, 3.606, 22.215], [9.152, 5.549, 19.609], [9.868, 5.163, 17.705], [6.458, 1.855, 21.929], [9.762, 6.006, 14.409], [0.099, 7.108, 22.204], [3.928, 8.996, 19.561], [9.231, 7.11, 23.674], [6.788, 0.105, 23.74], [7.933, 8.859, 23.307], [9.184, 5.359, 21.721], [6.319, 0.32, 18.146], [1.534, 3.607, 23.742], [9.229, 0.11, 23.684], [3.93, 1.854, 21.735], [3.223, 8.806, 17.633], [1.01, 3.759, 18.153], [0.036, 8.46, 17.902], [7.936, 1.856, 23.312], [0.096, 0.11, 22.209], [3.978, 3.603, 23.691], [3.447, 9.285, 15.608], [9.173, 1.645, 19.585], [6.458, 5.358, 21.921], [6.789, 3.611, 23.737], [1.536, 7.105, 23.737], [5.076, 7.016, 20.118], [9.229, 3.609, 23.677], [1.711, 7.478, 17.759], [3.93, 5.353, 21.735], [6.105, 3.664, 18.169], [1.212, 1.858, 21.927], [6.79, 7.109, 23.735], [5.129, 10.349, 15.978], [4.638, 7.7, 14.498], [1.122, 0.555, 14.164], [3.034, 6.424, 14.447], [5.962, 4.255, 13.793], [6.594, 10.378, 14.981], [2.57, 8.831, 12.038], [9.942, 3.721, 15.273], [2.663, 7.331, 19.601], [2.756, 0.135, 19.591], [9.091, 0.837, 12.286], [7.555, 6.894, 16.899], [4.968, 2.812, 14.701], [6.69, 0.577, 13.402], [2.069, 2.226, 13.885], [7.428, 0.723, 16.313], [8.534, 5.54, 15.963], [8.022, 7.382, 19.583], [6.851, 6.092, 14.338], [8.956, 2.163, 16.151], [3.037, 9.834, 13.652], [2.619, 4.665, 11.636], [9.829, 0.962, 14.985], [9.64, 8.485, 11.622], [3.081, 3.314, 15.13]]}, "structure_after_r2SCAN": {"cell_angstrom": [10.5, 10.5, 29.0], "elements": "O O Si O Si O Si O O O O Si O Si O O Si O O O O O O Si O O O O Si O O O Si Si Si O O Si O O Si O Si O O Si Si O O Si O Si Si O Si Si O O O O O O O O O O O Si O O Si Si O O Hf Hf O O O Hf Hf O O O O Hf Hf O Hf O Hf Hf O O O O O O O Hf Hf O O O O O O O O O Hf Hf O O O Hf Hf O O Hf O Hf O O O O Hf O Hf Hf O Hf Hf O O O O O Hf O Hf O O O O Zr Ge Zr Ge Zr O O O O O O O O O Zr O O Zr O O O O Zr", "tags": "000011001110110101010000001100001000010110110011101011110100011001001010111221221112122122212111212211112111122112121222212221112221122212121221111111111111111111111111", "positions_angstrom": [[2.664, 7.051, 7.474], [5.564, 3.476, 7.946], [6.219, 0.589, 6.976], [2.446, 10.055, 8.886], [4.218, 5.11, 11.022], [6.214, 9.86, 9.9], [6.163, 3.412, 6.445], [1.375, 8.033, 5.441], [7.275, 9.069, 14.624], [6.61, 7.159, 10.028], [0.878, 10.136, 12.324], [8.824, 4.387, 7.263], [5.289, 5.313, 12.208], [7.791, 1.754, 12.212], [7.292, 1.156, 8.088], [0.57, 5.966, 11.131], [5.41, 6.345, 5.952], [4.053, 6.476, 10.04], [6.736, 7.254, 5.642], [0.363, 0.097, 10.021], [0.376, 8.959, 7.693], [8.032, 5.595, 7.943], [9.531, 3.603, 8.503], [0.558, 3.048, 8.525], [3.46, 4.846, 8.524], [6.916, 9.828, 6.241], [4.52, 5.325, 14.8], [7.215, 1.75, 10.686], [0.179, 8.973, 6.094], [4.008, 6.889, 5.258], [3.392, 2.081, 8.546], [5.607, 4.732, 5.628], [1.197, 4.481, 11.282], [7.649, 8.38, 6.433], [3.836, 6.4, 8.401], [9.908, 4.815, 6.123], [5.872, 1.86, 5.979], [9.882, 10.19, 11.314], [5.21, 6.528, 7.55], [1.184, 8.147, 10.052], [0.553, 4.933, 14.025], [7.77, 8.082, 8.043], [5.933, 8.506, 10.767], [9.254, 6.826, 9.72], [9.162, 8.438, 5.796], [3.307, 0.58, 7.923], [7.833, 6.833, 8.998], [0.478, 4.031, 12.674], [2.092, 5.124, 14.55], [0.934, 4.253, 6.017], [2.613, 5.887, 17.812], [4.21, 3.451, 8.809], [7.37, 0.487, 9.654], [4.336, 8.749, 10.98], [0.98, 9.481, 9.081], [6.468, 7.891, 13.835], [0.987, 2.714, 5.395], [4.69, 3.7, 10.328], [1.383, 4.032, 7.546], [1.86, 5.415, 5.384], [4.829, 0.07, 7.672], [1.024, 3.377, 10.074], [8.614, 10.125, 10.163], [2.594, 0.757, 6.468], [7.766, 3.491, 6.464], [7.743, 3.248, 12.871], [0.278, 0.039, 5.588], [2.464, 6.873, 5.854], [6.517, 8.314, 12.278], [0.528, 1.597, 7.777], [10.361, 7.343, 10.726], [1.073, 1.298, 6.247], [7.648, 4.328, 15.907], [2.782, 3.182, 16.788], [6.916, 7.434, 18.154], [3.248, 9.36, 22.967], [1.778, 9.363, 21.573], [10.657, 4.117, 19.64], [9.748, 9.372, 21.366], [3.25, 2.358, 22.966], [9.938, 9.359, 19.169], [10.893, 0.625, 19.757], [7.859, 5.458, 18.655], [2.102, 0.612, 23.387], [2.101, 10.686, 15.643], [3.249, 5.856, 22.964], [0.666, 4.11, 21.851], [2.601, 7.661, 15.63], [8.503, 5.862, 22.951], [4.547, 7.609, 23.336], [5.912, 7.611, 21.861], [4.191, 2.319, 19.304], [4.546, 0.61, 23.342], [2.959, 3.971, 19.386], [8.017, 2.676, 18.134], [11.04, 7.546, 19.695], [9.749, 2.361, 21.369], [8.582, 10.842, 18.716], [1.781, 5.859, 21.568], [5.91, 0.611, 21.863], [4.126, 5.881, 19.274], [2.732, 7.19, 12.903], [5.795, 0.736, 19.706], [5.461, 5.915, 17.688], [4.495, 9.365, 21.381], [5.592, 4.126, 19.675], [5.454, 2.399, 17.671], [10.597, 2.585, 17.528], [6.157, 9.342, 17.953], [7.024, 9.362, 21.567], [5.913, 4.11, 21.86], [9.668, 6.055, 19.248], [10.455, 5.718, 17.411], [7.026, 2.359, 21.574], [10.229, 6.331, 14.099], [0.668, 7.611, 21.849], [4.404, 9.435, 19.227], [9.799, 7.614, 23.319], [7.356, 0.609, 23.385], [8.501, 9.362, 22.952], [9.752, 5.863, 21.366], [6.784, 0.784, 17.86], [2.102, 4.111, 23.387], [9.798, 0.614, 23.329], [4.498, 2.358, 21.38], [3.519, 9.162, 17.421], [1.519, 4.195, 17.896], [0.415, 8.982, 17.548], [8.504, 2.36, 22.957], [0.664, 0.614, 21.854], [4.546, 4.106, 23.336], [3.656, 9.561, 15.391], [9.682, 2.134, 19.249], [7.026, 5.862, 21.566], [7.357, 4.114, 23.382], [2.105, 7.608, 23.382], [5.631, 7.514, 19.779], [9.797, 4.112, 23.322], [2.013, 7.835, 17.674], [4.498, 5.857, 21.38], [6.584, 4.158, 17.802], [1.78, 2.362, 21.572], [7.358, 7.613, 23.38], [5.273, 10.724, 15.656], [4.914, 7.912, 14.428], [1.344, 0.803, 13.954], [3.384, 6.613, 14.425], [6.343, 4.492, 13.712], [6.746, 10.732, 14.716], [2.646, 8.867, 11.928], [10.227, 4.146, 15.204], [3.18, 7.74, 19.412], [3.287, 0.612, 19.286], [9.239, 0.965, 12.201], [8.14, 7.422, 16.605], [5.376, 2.999, 14.52], [6.758, 0.849, 13.116], [2.443, 2.398, 13.718], [7.68, 1.091, 15.962], [8.921, 6.002, 15.599], [8.525, 7.852, 19.28], [7.214, 6.442, 14.152], [9.229, 2.564, 15.989], [3.194, 9.986, 13.431], [2.755, 4.714, 11.592], [10.132, 1.41, 14.818], [9.745, 8.496, 11.663], [3.49, 3.454, 14.962]]}, "run_times": ["melt and quench of 2 cells with the learned potential PET-MAD, 64 runs (168 atoms): 2,061 to 4,903 s each on 4 vCPUs (AMD EPYC, Intel Xeon).", "r²SCAN relaxation, 128 runs (168 atoms): 101 to 600 s each on 16 vCPUs (AMD EPYC, Intel Xeon).", "HSE06 single point, 4 runs (168 atoms): 434 to 776 s each on 16 vCPUs (AMD EPYC, Intel Xeon)."]}